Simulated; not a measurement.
{"series": "Selective deposition: MoO₂Cl₂ [dichlorodioxomolybdenum] on a layer of SiMe₂(tBu)(NMe₂) [(tert-butyl)(dimethylamino)dimethylsilane] on each surface", "what_changes": "the surface", "about": "These values are gathered from the members' own records, and the series may have further members that aren't given here. A pair of members is compared in the methods that have both. The methods disagree on it if two put it in opposite orders, each by more than any stated margin, and it's otherwise too close to tell if one is within that margin. Signs are counted likewise. A percentage is null where the mean size is within the margin. Agreement between methods doesn't show that they're right.", "quantities": [{"quantity": "the whole precursor's adsorption energy on the full layer, in eV", "methods_and_checks": ["Plane-wave PAW DFT on slabs in the DFT code. Learned potentials proposed the structures, r²SCAN+rVV10 converged them, and any other method is a single point on those. Energies have no zero-point terms. Each member has the fastest of its searched reactions, by transition-state theory at 250 °C and 10 Pa, so the sort can change along the series. A product can fall back until its by-product leaves, or until a further step uses it up, which is assumed to take a second. An H atom that splits off an arriving molecule on a metal is assumed not to return. The layer is one packing in a small periodic cell, on an ideal slab, and a missing molecule repeats in every cell. A real layer has a range of gaps, and boundaries and dirt, and can spread aside to make room. A co-reactant can also change it, as by hydrolysing a silane's remaining ligands. So these numbers don't say whether a real film grows. No barrier in a layer has been checked against a measurement. Forty cases on layers were searched again, from another seed and with twice the effort. In r²SCAN+rVV10, 76 bound states moved by 0.06 eV on average (5% of the binding), and three were lower by 0.2 to 0.9 eV. 126 reactions' tops moved by 0.15 eV (13% of their mean distance from the gas's level): 12 were lower by 0.2 to 1.3 eV, and 14 higher by 0.2 to 1.0. So the fastest rate at 250 °C moved over a hundredfold on 17 of 75 faces. Both searches share their potentials and their rules for sites, and can miss the same path. These are calculated steps on ideal slabs, and no forecast of whether or where a film grows, even where the methods agree. A rule that we built on such steps called 22 of 50 published cases of selective deposition rightly (44%), where always saying “no selectivity” gets 25."], "members": [{"member": "amorphous SiO₂ with 4.1 OH per nm²", "r²SCAN+rVV10": -0.62, "rev-vdW-DF2": -0.52, "optB88-vdW": -0.78, "HSE06-D3(BJ)": -0.75}, {"member": "bare Mo(110)", "r²SCAN+rVV10": -3.61, "rev-vdW-DF2": -3.01, "optB88-vdW": -3.15}], "agreement": {"margin": 0.1, "all methods": {"on_each_member's_sign": {"agree": 2, "disagree": 0}, "on_each_pair's_order": {"agree": 1, "disagree": 0}}, "rev-vdW-DF2 against r²SCAN+rVV10": {"on_each_member's_sign": {"agree": 2, "disagree": 0}, "on_each_pair's_order": {"agree": 1, "disagree": 0}, "mean_difference": 0.35, "mean_absolute_difference_as_percent_of_the_mean_size": 16.5, "mean_absolute_difference_in_changes_between_members_as_percent_of_their_mean_size": 16.7}, "optB88-vdW against r²SCAN+rVV10": {"on_each_member's_sign": {"agree": 2, "disagree": 0}, "on_each_pair's_order": {"agree": 1, "disagree": 0}, "mean_difference": 0.15, "mean_absolute_difference_as_percent_of_the_mean_size": 14.7, "mean_absolute_difference_in_changes_between_members_as_percent_of_their_mean_size": 20.7}}}, {"quantity": "the energy of the fastest reaction's top on the full layer, from the reactants, in eV", "methods_and_checks": ["Plane-wave PAW DFT on slabs in the DFT code. Learned potentials proposed the structures, r²SCAN+rVV10 converged them, and any other method is a single point on those. Energies have no zero-point terms. Each member has the fastest of its searched reactions, by transition-state theory at 250 °C and 10 Pa, so the sort can change along the series. A product can fall back until its by-product leaves, or until a further step uses it up, which is assumed to take a second. An H atom that splits off an arriving molecule on a metal is assumed not to return. The layer is one packing in a small periodic cell, on an ideal slab, and a missing molecule repeats in every cell. A real layer has a range of gaps, and boundaries and dirt, and can spread aside to make room. A co-reactant can also change it, as by hydrolysing a silane's remaining ligands. So these numbers don't say whether a real film grows. No barrier in a layer has been checked against a measurement. Forty cases on layers were searched again, from another seed and with twice the effort. In r²SCAN+rVV10, 76 bound states moved by 0.06 eV on average (5% of the binding), and three were lower by 0.2 to 0.9 eV. 126 reactions' tops moved by 0.15 eV (13% of their mean distance from the gas's level): 12 were lower by 0.2 to 1.3 eV, and 14 higher by 0.2 to 1.0. So the fastest rate at 250 °C moved over a hundredfold on 17 of 75 faces. Both searches share their potentials and their rules for sites, and can miss the same path. These are calculated steps on ideal slabs, and no forecast of whether or where a film grows, even where the methods agree. A rule that we built on such steps called 22 of 50 published cases of selective deposition rightly (44%), where always saying “no selectivity” gets 25."], "members": [{"member": "amorphous SiO₂ with 4.1 OH per nm²", "note": "O–H* + MoO₂Cl₂ → O–MoO₂Cl* + HCl.", "r²SCAN+rVV10": 0.3, "rev-vdW-DF2": 0.48, "optB88-vdW": 0.21, "HSE06-D3(BJ)": 0.33}, {"member": "bare Mo(110)", "note": "MoO₂Cl₂ → MoO₂Cl* + Cl*. Its top is a constrained structure, and no saddle. Somewhere on its path inhibitors have moved across the face, with no barrier calculated for that.", "r²SCAN+rVV10": -1.06, "rev-vdW-DF2": -0.7, "optB88-vdW": -0.9}], "agreement": {"margin": 0.1, "all methods": {"on_each_member's_sign": {"agree": 2, "disagree": 0}, "on_each_pair's_order": {"agree": 1, "disagree": 0}}, "rev-vdW-DF2 against r²SCAN+rVV10": {"on_each_member's_sign": {"agree": 2, "disagree": 0}, "on_each_pair's_order": {"agree": 1, "disagree": 0}, "mean_difference": 0.27, "mean_absolute_difference_as_percent_of_the_mean_size": 39.7, "mean_absolute_difference_in_changes_between_members_as_percent_of_their_mean_size": 13.2}, "optB88-vdW against r²SCAN+rVV10": {"on_each_member's_sign": {"agree": 2, "disagree": 0}, "on_each_pair's_order": {"agree": 1, "disagree": 0}, "mean_difference": 0.035, "mean_absolute_difference_as_percent_of_the_mean_size": 18.4, "mean_absolute_difference_in_changes_between_members_as_percent_of_their_mean_size": 18.4}}}, {"quantity": "the whole precursor's adsorption energy on the layer with one molecule missing, in eV", "methods_and_checks": ["Plane-wave PAW DFT on slabs in the DFT code. Learned potentials proposed the structures, r²SCAN+rVV10 converged them, and any other method is a single point on those. Energies have no zero-point terms. Each member has the fastest of its searched reactions, by transition-state theory at 250 °C and 10 Pa, so the sort can change along the series. A product can fall back until its by-product leaves, or until a further step uses it up, which is assumed to take a second. An H atom that splits off an arriving molecule on a metal is assumed not to return. The layer is one packing in a small periodic cell, on an ideal slab, and a missing molecule repeats in every cell. A real layer has a range of gaps, and boundaries and dirt, and can spread aside to make room. A co-reactant can also change it, as by hydrolysing a silane's remaining ligands. So these numbers don't say whether a real film grows. No barrier in a layer has been checked against a measurement. Forty cases on layers were searched again, from another seed and with twice the effort. In r²SCAN+rVV10, 76 bound states moved by 0.06 eV on average (5% of the binding), and three were lower by 0.2 to 0.9 eV. 126 reactions' tops moved by 0.15 eV (13% of their mean distance from the gas's level): 12 were lower by 0.2 to 1.3 eV, and 14 higher by 0.2 to 1.0. So the fastest rate at 250 °C moved over a hundredfold on 17 of 75 faces. Both searches share their potentials and their rules for sites, and can miss the same path. These are calculated steps on ideal slabs, and no forecast of whether or where a film grows, even where the methods agree. A rule that we built on such steps called 22 of 50 published cases of selective deposition rightly (44%), where always saying “no selectivity” gets 25."], "members": [{"member": "amorphous SiO₂ with 4.1 OH per nm²", "r²SCAN+rVV10": -0.71, "rev-vdW-DF2": -0.56, "optB88-vdW": -0.84, "HSE06-D3(BJ)": -0.84, "ωB97M-V": -0.76}, {"member": "bare Mo(110)", "r²SCAN+rVV10": -4.99, "rev-vdW-DF2": -4.52, "optB88-vdW": -4.58}], "agreement": {"margin": 0.1, "all methods": {"on_each_member's_sign": {"agree": 2, "disagree": 0}, "on_each_pair's_order": {"agree": 1, "disagree": 0}}, "rev-vdW-DF2 against r²SCAN+rVV10": {"on_each_member's_sign": {"agree": 2, "disagree": 0}, "on_each_pair's_order": {"agree": 1, "disagree": 0}, "mean_difference": 0.31, "mean_absolute_difference_as_percent_of_the_mean_size": 10.9, "mean_absolute_difference_in_changes_between_members_as_percent_of_their_mean_size": 7.5}, "optB88-vdW against r²SCAN+rVV10": {"on_each_member's_sign": {"agree": 2, "disagree": 0}, "on_each_pair's_order": {"agree": 1, "disagree": 0}, "mean_difference": 0.14, "mean_absolute_difference_as_percent_of_the_mean_size": 9.5, "mean_absolute_difference_in_changes_between_members_as_percent_of_their_mean_size": 12.6}}}]}